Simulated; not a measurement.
{"formula": "CaCoP2O7", "space_group": "P-1", "property": "surface energy and band edges", "of": {"face": "(0 0 1)", "termination": "O, with O at 0.57 Å and CaP at 1.04 Å beneath it as cut"}, "method": {"name": "r²SCAN+U (U = 2.3 eV on Co) on a slab, with HSE06 for the band edges that are marked so", "program": "dft", "known_error": "Magnets with a gap are untested, and on ten faces of other crystals ionisation energies were on average 0.8 eV too low in r²SCAN and 0.4 eV off in HSE06, and up to 1.7 and 1.1 too low. No slab in those tests had a U."}, "notes": ["The slab was started in the crystal's magnetic order, and no other was tried at the face.", "The band edges are the crystal's own, and leave out the face's states in the gap.", "The moments are sizes, for each element's outermost atoms, however deep those lie. Each is within a sphere whose radius is about 0.4 of its atom's shortest bond, so a change in that bond at the face changes the value by that alone.", "The cut isn't flat, but goes round some atoms.", "The cut breaks 10.2 Ca–O (2.34 to 2.56 Å) and 5.1 Co–O (2.14 Å) bonds per nm², besides 5.1 Ca–O (3.13 Å) contacts, for the two new faces together.", "The slab is bare and stoichiometric. A learned potential (PET-OMat) chose its cut and starting positions, from which r²SCAN+U relaxed it, with its middle held. A reconstruction may have been missed.", "The remaining notes are on the crystal's structure and ground state.", "In our tests on oxides, the gap in r²SCAN with a U missed measured ones by 0.5 eV on average, and was about as often too wide as too narrow.", "r²SCAN+U can choose the wrong magnetic order, or give one to a crystal that really has none."], "caution": "Some of these results are doubtful; see the notes after them.", "values": {"surface_energy_J_per_m2": 0.58, "ionisation_energy_eV": 7.89, "electron_affinity_eV": 4.1, "ionisation_energy_hse06_eV": 8.46, "electron_affinity_hse06_eV": 3.5, "gap_at_face_eV": 3.35, "filled_surface_states_above_valence_top_eV": 0.44, "tensile_surface_stress_averaged_over_directions_N_per_m": 0.8, "outer_atoms_move_out_from_slab_middle_A": {"O": -0.38}, "moment_within_spheres_of_topmost_atoms_μB": {"Co": 2.59}, "their_moment_within_spheres_in_the_crystal_μB": {"Co": 2.66}}, "structure": {"cell": {"a": 6.563, "b": 6.543, "c": 6.462, "alpha": 96.83, "beta": 87.56, "gamma": 114.02}, "sites": [["Ca", "2i", 0.1918, 0.2366, 0.3696], ["Co", "2i", 0.2249, 0.6, 0.8506], ["P", "2i", 0.2544, 0.7333, 0.3585], ["P", "2i", 0.3251, 0.1382, 0.8729], ["O", "2i", 0.1325, 0.5525, 0.1779], ["O", "2i", 0.1382, 0.882, 0.4385], ["O", "2i", 0.1509, 0.8992, 0.8788], ["O", "2i", 0.2565, 0.2929, 0.7642], ["O", "2i", 0.3028, 0.6132, 0.5267], ["O", "2i", 0.4329, 0.2487, 0.0856], ["O", "2i", 0.482, 0.8992, 0.2699]], "relaxed_in": "r²SCAN+U (U = 2.3 eV on Co)", "starting_structure": "a calculated one from the Materials Project", "slab": {"atoms": 132, "thickness_A": 19.2, "surface_cell": {"a": 6.56, "b": 12.02, "gamma": 84.1}}}, "ground_state": {"method": "r²SCAN+U", "program": "dft", "energy_above_hull_meV_per_atom": 5, "magnetic_order": "antiferromagnetic"}, "notes_on_the_results": {"notes": ["Relaxing moves O atoms by up to 1.0 Å, so the values are of a face that has rearranged, and may no longer end as it was cut.", "In HSE06 the crystal and the slab may have their open shells in different states, so its band edges are less sure.", "The surface stress isn't converged with thickness: a thinner slab gives 1.0 N/m.", "In the slab's middle, the orbitals that have a U started from the crystal's own filling. Near its faces they went on from a thinner slab's, which had started from that too. The free atoms were slightly shaken. Some or all of the outer Co ions ended in another filling than the crystal's. The outer ions' other fillings weren't searched, and one may lie lower.", "The remaining notes are on the crystal's structure and ground state.", "The crystal's relaxation moved far from the starting structure.", "The crystal lies 5 meV per atom above another structure of this formula, one built by analogy with a form of CaCuP₂O₇, in space group P2_1/c."]}, "run_times": {"this_property": ["The learned potential PET-OMat, first guess at the structure, which DFT may not use (44 atoms): 31 s on 4 vCPUs (Intel Xeon).", "The learned potential PET-OMat, screening and relaxations of candidate slabs, 4 runs: from 3.1 min (at most 96 atoms, 1 face) to 15 min (at most 200 atoms, 10 faces) on 16 vCPUs, summing to 28 min.", "r²SCAN+U relaxation in a fixed cell, 7 runs (spin-polarised): from 1.9 min (44 atoms, 32 k-points, 7 steps) to 12 min (132 atoms, 4 k-points, cell with vacuum, 8 steps) on 16 vCPUs (AMD EPYC), summing to 39 min.", "r²SCAN+U single point, 8 runs (spin-polarised): from 20 s (44 atoms, 36 k-points) to 3.7 min (132 atoms, 8 k-points, cell with vacuum) on 16 vCPUs (AMD EPYC), summing to 13 min.", "r²SCAN+U single point with band energies, 3 runs (spin-polarised): from 13 s (44 atoms, 12 k-points, bands at 1 k-point) to 7.4 min (132 atoms, 8 k-points, bands at 17 k-points, cell with vacuum) on 16 vCPUs (AMD EPYC), summing to 8.1 min.", "HSE06 single point with band energies (44 atoms, 12 k-points, bands at 2 k-points, spin-polarised): 2.3 min on 16 vCPUs (AMD EPYC).", "HSE06 single point (88 atoms, 2 k-points, spin-polarised, cell with vacuum): 53 min on 32 vCPUs (AMD EPYC).", "Together these used 52 vCPU-hours.", "These runs were for 3 cuts of its faces together."]}}